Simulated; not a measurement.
{"series": "Binding of L, with a charge of −2, to give Ag(I) with 2 × L, at a net charge of −3", "what_changes": "the ligand L", "about": "These values are gathered from the members' own records, and the series may have further members that aren't given here. A pair of members is compared in the methods that have both. The methods disagree on it if two put it in opposite orders, each by more than any stated margin, and it's otherwise too close to tell if one is within that margin. Signs are counted likewise. A percentage is null where the mean size is within the margin. Agreement between methods doesn't show that they're right.", "quantities": [{"quantity": "log₁₀ K of binding, with 12 outer waters", "methods_and_checks": ["Single points in def2-TZVPD and SMD water, with any CCSD(T) in a local approximation (DLPNO) and near its basis limit, on B3LYP-D4's structures and vibrations of the lowest forms that a learned potential proposed, at 25 °C. Any CCSD(T) has ωB97M-V's outer waters. All methods share their arrangements, which scatter by about 6 kJ/mol a solute, so small differences between members may be chance. Against 553 binding constants that were measured, or follow from measured constants, ωB97M-V's values with 12 outer waters were 2.5 powers of ten off on average (50% of their mean size), with a mean error of +1.8. The other methods' average misses were: PBE0-D3(BJ) 3.3, r²SCAN-D4 2.9, CCSD(T) 2.5 (on 131). Between like-charged cases that differ only in the ion or the ligand, the 2741 changes were off by 67% of their measured mean size, and 92% of the 1754 of a power of ten or more had the right sign. Within one oxidation state, the 2708 changes were off by 67% of their measured mean size, and 92% of the 1736 of a power of ten or more had the right sign. The check of ωB97M-V, whose marks were 2 powers of ten, 50% and 85%, was missed."], "members": [{"member": "malonate, as C₃H₂O₄²⁻", "note": "[Ag(C₃H₂O₄)(H₂O)]⁻ + C₃H₂O₄²⁻ ⇌ [Ag(C₃H₂O₄)₂]³⁻ + H₂O.", "ωB97M-V": -5.3, "PBE0-D3(BJ)": -5.3, "r²SCAN-D4": -6.3}, {"member": "oxalate, as C₂O₄²⁻", "note": "[Ag(C₂O₄)(H₂O)₂]⁻ + C₂O₄²⁻ ⇌ [Ag(C₂O₄)₂(H₂O)]³⁻ + H₂O.", "ωB97M-V": -1.7, "PBE0-D3(BJ)": -1.3, "r²SCAN-D4": -1.6}, {"member": "sulfate, as SO₄²⁻", "note": "[Ag(SO₄)(H₂O)₃]⁻ + SO₄²⁻ ⇌ [Ag(SO₄)₂(H₂O)]³⁻ + 2 H₂O. Its record lists a doubt.", "ωB97M-V": -2.5, "PBE0-D3(BJ)": -0.9, "r²SCAN-D4": -1.9}, {"member": "thiosulfate, as S₂O₃²⁻", "note": "[Ag(S₂O₃)(H₂O)]⁻ + S₂O₃²⁻ ⇌ [Ag(S₂O₃)₂]³⁻ + H₂O.", "ωB97M-V": 9.7, "PBE0-D3(BJ)": 10.6, "r²SCAN-D4": 10.3}], "agreement": {"margin": 0.5, "all methods": {"on_each_member's_sign": {"agree": 4, "disagree": 0}, "on_each_pair's_order": {"agree": 5, "disagree": 0, "too_close_to_tell": 1}}, "PBE0-D3(BJ) against ωB97M-V": {"on_each_member's_sign": {"agree": 4, "disagree": 0}, "on_each_pair's_order": {"agree": 5, "disagree": 0, "too_close_to_tell": 1}, "mean_difference": 0.725, "mean_absolute_difference_as_percent_of_the_mean_size": 15.1, "mean_absolute_difference_in_changes_between_members_as_percent_of_their_mean_size": 11.6}, "r²SCAN-D4 against ωB97M-V": {"on_each_member's_sign": {"agree": 4, "disagree": 0}, "on_each_pair's_order": {"agree": 5, "disagree": 0, "too_close_to_tell": 1}, "mean_difference": 0.075, "mean_absolute_difference_as_percent_of_the_mean_size": 12.0, "mean_absolute_difference_in_changes_between_members_as_percent_of_their_mean_size": 11.6}}}, {"quantity": "log₁₀ K of binding, with no outer waters", "methods_and_checks": ["Single points in def2-TZVPD and SMD water, with any CCSD(T) in a local approximation (DLPNO) and near its basis limit, on B3LYP-D4's structures and vibrations of the lowest forms that a learned potential proposed, at 25 °C. Each species' form was chosen by ωB97M-V, allowing for outer waters, and so needn't be its lowest without them, or in another method. Against 553 binding constants that were measured, or follow from measured constants, ωB97M-V's values with no outer waters were 9.3 powers of ten off on average (185% of their mean size), with a mean error of +9.3. The other methods' average misses were: PBE0-D3(BJ) 10.0, r²SCAN-D4 10.1, LC-ωPBE-D3(BJ) 10.4, CCSD(T) 9.1 (on 188). Between like-charged cases that differ only in the ion or the ligand, the 2741 changes were off by 121% of their measured mean size, and 93% of the 1754 of a power of ten or more had the right sign. Within one oxidation state, the 2708 changes were off by 120% of their measured mean size, and 93% of the 1736 of a power of ten or more had the right sign. The check of ωB97M-V, whose marks were 2 powers of ten, 50% and 85%, was missed."], "members": [{"member": "malonate, as C₃H₂O₄²⁻", "note": "[Ag(C₃H₂O₄)(H₂O)₂]⁻ + C₃H₂O₄²⁻ ⇌ [Ag(C₃H₂O₄)₂]³⁻ + 2 H₂O.", "ωB97M-V": 2.9, "PBE0-D3(BJ)": 3.8, "r²SCAN-D4": 4.3, "LC-ωPBE-D3(BJ)": 3.6}, {"member": "oxalate, as C₂O₄²⁻", "note": "[Ag(C₂O₄)(H₂O)₂]⁻ + C₂O₄²⁻ ⇌ [Ag(C₂O₄)₂]³⁻ + 2 H₂O.", "ωB97M-V": 3.5, "PBE0-D3(BJ)": 4.1, "r²SCAN-D4": 4.8, "LC-ωPBE-D3(BJ)": 3.9}, {"member": "sulfate, as SO₄²⁻", "note": "[Ag(SO₄)(H₂O)₃]⁻ + SO₄²⁻ ⇌ [Ag(SO₄)₂]³⁻ + 3 H₂O. Its record lists a doubt.", "ωB97M-V": 2.3, "PBE0-D3(BJ)": 3.0, "r²SCAN-D4": 3.2, "LC-ωPBE-D3(BJ)": 3.8}, {"member": "thiosulfate, as S₂O₃²⁻", "note": "[Ag(S₂O₃)(H₂O)]⁻ + S₂O₃²⁻ ⇌ [Ag(S₂O₃)₂]³⁻ + H₂O.", "ωB97M-V": 10.8, "PBE0-D3(BJ)": 12.5, "r²SCAN-D4": 13.1, "LC-ωPBE-D3(BJ)": 12.2}], "agreement": {"margin": 0.5, "all methods": {"on_each_member's_sign": {"agree": 4, "disagree": 0}, "on_each_pair's_order": {"agree": 3, "disagree": 0, "too_close_to_tell": 3}}, "PBE0-D3(BJ) against ωB97M-V": {"on_each_member's_sign": {"agree": 4, "disagree": 0}, "on_each_pair's_order": {"agree": 5, "disagree": 0, "too_close_to_tell": 1}, "mean_difference": 0.975, "mean_absolute_difference_as_percent_of_the_mean_size": 20.0, "mean_absolute_difference_in_changes_between_members_as_percent_of_their_mean_size": 13.4}, "r²SCAN-D4 against ωB97M-V": {"on_each_member's_sign": {"agree": 4, "disagree": 0}, "on_each_pair's_order": {"agree": 5, "disagree": 0, "too_close_to_tell": 1}, "mean_difference": 1.47, "mean_absolute_difference_as_percent_of_the_mean_size": 30.3, "mean_absolute_difference_in_changes_between_members_as_percent_of_their_mean_size": 16.5}, "LC-ωPBE-D3(BJ) against ωB97M-V": {"on_each_member's_sign": {"agree": 4, "disagree": 0}, "on_each_pair's_order": {"agree": 3, "disagree": 0, "too_close_to_tell": 3}, "mean_difference": 1.0, "mean_absolute_difference_as_percent_of_the_mean_size": 20.5, "mean_absolute_difference_in_changes_between_members_as_percent_of_their_mean_size": 15.3}}}, {"quantity": "the product's shortest bond from the centre to that ligand, in Å", "methods_and_checks": ["B3LYP-D4 in C-PCM water, with no outer waters. Each species' form was chosen by ωB97M-V, allowing for outer waters, and so needn't be its lowest without them, or in another method."], "members": [{"member": "malonate, as C₃H₂O₄²⁻", "note": "In [Ag(C₃H₂O₄)₂]³⁻.", "B3LYP-D4": 2.13}, {"member": "oxalate, as C₂O₄²⁻", "note": "In [Ag(C₂O₄)₂]³⁻.", "B3LYP-D4": 2.188}, {"member": "sulfate, as SO₄²⁻", "note": "In [Ag(SO₄)₂]³⁻.", "B3LYP-D4": 2.118}, {"member": "thiosulfate, as S₂O₃²⁻", "note": "In [Ag(S₂O₃)₂]³⁻.", "B3LYP-D4": 2.391}]}]}